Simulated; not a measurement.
{"material": "amorphous Si₆₉Mg₃₁ oxynitride with 50% N", "nominal_atomic_percent": {"Mg": 13.18, "N": 28.74, "O": 28.74, "Si": 29.34}, "how_its_cells_were_made": "The learned potential PET-MAD-S 1.6 cooled 6 melts of about 100 atoms (starting temperature 3700 to 4300 K) at 82 to 94 K/ps, with its pressure corrected to DFT's, to 45% of their starting temperature, and then to 300 K in a few ps. VASP, in r²SCAN+rVV10 without spin, then relaxed each glass's atoms and volume at 0 K. Springs kept the hot anions from pairing. So fast a quench leaves more disorder than a real glass has, and the composition may really crystallise or unmix.", "cell": "Number 2 of 6. One cell's values scatter about the glass's.", "atoms_in_the_cell": {"Mg": 14, "N": 30, "O": 29, "Si": 30}, "structure": {"method": "A learned potential's quench, last relaxed in r²SCAN+rVV10 by our DFT code.", "cubic_cell_side_angstrom": 10.698, "positions_angstrom": {"Mg": [[0.22, 3.39, 5.46], [4.1, 7.54, 4.32], [4.02, 4.35, 0.04], [2.12, 3.72, 8.24], [2.98, 10.33, 4.59], [8.64, 1.61, 2.97], [5.33, 1.89, 4.36], [5.1, 7.11, 6.97], [10.59, 5.59, 9.14], [5.12, 8.83, 9.58], [3.15, 2.49, 2.39], [0.66, 8.61, 2.66], [0.93, 0.49, 7.08], [2.52, 0.08, 9.81]], "N": [[0.45, 3.53, 9.66], [6.67, 7.97, 8.13], [2.41, 0.55, 2.68], [6.54, 3.93, 3.79], [5.16, 2.05, 2.12], [3.9, 8.71, 6.06], [8.6, 5.82, 8.51], [0.94, 1.0, 0.3], [5.85, 6.53, 5.0], [4.26, 10.21, 8.1], [4.35, 9.47, 3.2], [3.1, 6.12, 0.13], [3.74, 7.57, 8.52], [1.48, 9.41, 8.16], [0.73, 2.81, 1.96], [8.47, 6.11, 3.77], [10.35, 0.37, 3.04], [9.41, 3.36, 3.82], [4.1, 10.56, 0.44], [10.11, 9.63, 10.14], [3.96, 4.64, 8.76], [2.35, 8.63, 1.39], [4.33, 0.79, 5.86], [7.66, 4.61, 5.87], [5.22, 7.57, 1.5], [7.06, 8.71, 3.68], [4.83, 4.15, 6.18], [9.78, 7.78, 1.72], [6.76, 9.87, 6.26], [0.98, 4.75, 3.96]], "O": [[10.07, 1.2, 8.8], [10.59, 7.43, 9.62], [10.01, 5.09, 1.74], [1.65, 5.71, 8.4], [9.09, 10.09, 5.06], [9.34, 9.01, 7.69], [2.4, 1.46, 8.1], [6.38, 1.42, 10.48], [8.09, 7.88, 10.31], [2.81, 2.94, 0.39], [10.54, 1.5, 5.74], [6.16, 6.22, 9.99], [9.48, 3.57, 7.47], [6.43, 10.22, 1.56], [8.42, 3.02, 9.71], [7.64, 6.04, 1.37], [5.49, 4.69, 1.31], [6.66, 4.08, 8.15], [4.9, 2.23, 8.15], [2.07, 3.52, 6.3], [8.93, 1.08, 0.58], [7.59, 2.97, 1.55], [1.31, 7.58, 4.14], [8.2, 7.65, 5.89], [7.11, 0.85, 4.05], [3.13, 6.39, 2.81], [1.15, 10.19, 5.28], [3.02, 5.78, 5.19], [3.63, 3.27, 4.08]], "Si": [[9.03, 6.35, 2.17], [3.28, 9.96, 1.88], [3.91, 1.13, 7.51], [5.45, 0.74, 1.0], [7.46, 6.87, 9.18], [3.3, 7.21, 1.36], [7.76, 2.14, 0.15], [5.09, 3.83, 7.85], [7.5, 10.12, 4.68], [7.81, 8.68, 7.08], [10.66, 8.84, 8.69], [9.6, 8.17, 0.13], [5.82, 8.98, 2.48], [1.89, 6.12, 3.97], [9.82, 2.84, 8.89], [1.21, 2.77, 0.29], [10.49, 0.2, 4.74], [10.65, 4.06, 2.84], [0.89, 1.05, 2.15], [5.03, 9.99, 6.45], [3.06, 6.14, 9.12], [8.23, 4.45, 4.26], [6.05, 4.85, 5.22], [10.15, 0.53, 10.34], [8.07, 4.6, 7.51], [6.13, 3.44, 2.22], [3.25, 4.14, 5.39], [6.13, 6.23, 0.92], [7.39, 7.23, 4.55], [3.07, 8.85, 7.65]]}}, "density": {"method": "The volume that VASP's r²SCAN+rVV10 gave after the learned potential's quench.", "known_error": "It was 4% from the measured density (root mean square) in 45 oxide glasses and dense films.", "g_per_cm3": 2.8}, "thermal_conductivity": {"method": "Calculated by the harmonic theory of Allen and Feldman, in r²SCAN+rVV10 without spin, by our plane-wave PAW DFT code. That relaxed the cell's atoms again at its volume, to 0.003 eV/Å, and found its force constants by perturbation theory, at 500 eV and Γ. They were interpolated to 4×4×4 wavevectors, with the long-ranged forces of the Born charges. A mode's diffusivity sums its couplings to the others by the heat flux, and we gave that sum's delta function a Gaussian's standard deviation of 1.5 meV, which is four spacings of the lower half of the modes. The modes have Bose–Einstein statistics, and the structure is frozen at every temperature. Anharmonicity, the long free paths of sound waves, any electrons' heat and a film's interfaces are left out.", "known_error": "It usually reads low, and it failed its check on films. For about 55 bulk oxide glasses at room temperature, it gave a median 0.8 of the measured value, and 0.65 to 1.1 for eight in ten. About a quarter of those were measured as diffusivities, which we multiplied by our own heat capacities. For 19 oxide and nitride films the median was 0.8 too, but that range was 0.5 to 1.6, and it predicted the changes between one laboratory's films no better than assuming none. In–Zn and In–Ga–Zn oxides read 0.45 to 0.75, and no oxide of Hf or Zr could be checked. Other temperatures are nearly unchecked, and the cold values can be much lower still, as Si₃N₄'s was at 100 K.", "cautions": ["Some of these results are doubtful; see the notes after them."], "at_300_k_w_per_m_k": 1.14, "along_x_y_and_z_at_300_k_w_per_m_k": [1.22, 1.09, 1.12], "by_temperature_w_per_m_k": {"100 K": 0.486, "150 K": 0.735, "200 K": 0.915, "250 K": 1.05, "300 K": 1.14, "400 K": 1.27, "500 K": 1.35, "600 K": 1.4}, "notes_on_the_results": {"cautions": ["In this cell, halving or doubling the Gaussian changes the value at 100 K by 11%."]}}, "dielectric_response": {"method": "Perturbation theory in r²SCAN+rVV10 by our DFT code, on a shifted 2×2×2 mesh, with the ions' part from the harmonic modes at Γ. One soft mode can dominate that part in a cell.", "known_error": "These weren't themselves checked against measurements. In 356 oxide cells both constants were a median 2% above those of a method in VASP, whose static constant erred by about 25% against measured oxides. That one was 1.6 to 1.8 times too high for five of nine films with much La or Zr, and only 0.4 to 0.6 of the four highest measured constants, those of Nb₂O₅, SrTa₂O₆, LaLuO₃ and a bismuth borate.", "electronic_dielectric_constant": 3.2, "static_dielectric_constant": 7.8, "mean_born_charges_e": {"Mg": 2.06, "N": -2.24, "O": -1.88, "Si": 3.09}}, "run_times": ["r²SCAN+rVV10 relaxation, perturbation theory with a field and Allen–Feldman sums in our DFT code (103 atoms): 476 s on 16 vCPUs (AMD EPYC)."]}